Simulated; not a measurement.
{"formula": "C15H13KN2OS2", "space_group": "P-1", "property": "spin–orbit splittings at the band edges", "method": {"name": "r²SCAN with spin–orbit coupling", "program": "dft", "known_error": "In our tests on 11 semiconductors with no atom heavier than tellurium, r²SCAN's split-off energies were typically 5% under the measured ones (in Carrier and Wei, arXiv:cond-mat/0403409), while its gaps are usually too narrow, and its spin splittings have had only one test against measurement (Sakano et al., arXiv:1205.3005)."}, "notes": ["The bands, and so the gap, were made self-consistent with spin–orbit coupling, with no atom moved.", "The crystal has an inversion, which with time reversal keeps every level twofold, so no band's spins are split.", "Coordinates of k are in the reciprocal axes of the conventional cell.", "The remaining notes are on the crystal's structure and ground state.", "The gap in r²SCAN+rVV10 is typically 20 to 30% too narrow, by our tests."], "values": {"r²SCAN_gap_without_the_coupling_eV": 2.14, "r²SCAN_gap_with_the_coupling_eV": 2.14, "valence_top_at": "Γ", "conduction_bottom_at": "near k = (0.33, −0.13, 0.29)", "valence_spin_splitting_meV": 0, "valence_spin_splitting_coefficient_α_eV_Å": 0, "conduction_spin_splitting_meV": 0, "conduction_spin_splitting_coefficient_α_eV_Å": 0}, "structure": {"cell": {"a": 6.578, "b": 10.403, "c": 12.139, "alpha": 65, "beta": 91.43, "gamma": 79.62}, "sites": [["K", "2i", 0.1929, 0.4422, 0.1518], ["C", "2i", 0.241, 0.2652, 0.4923], ["C", "2i", 0.2482, 0.2439, 0.6159], ["C", "2i", 0.2585, 0.103, 0.7125], ["C", "2i", 0.2399, 0.1421, 0.466], ["C", "2i", 0.252, 0.3648, 0.6395], ["C", "2i", 0.2308, 0.0486, 0.326], ["C", "2i", 0.2568, 0.0032, 0.565], ["C", "2i", 0.2665, 0.9864, 0.688], ["C", "2i", 0.2491, 0.5057, 0.4253], ["C", "2i", 0.2542, 0.4964, 0.5439], ["C", "2i", 0.2497, 0.9069, 0.4174], ["C", "2i", 0.263, 0.8842, 0.5376], ["C", "2i", 0.2328, 0.862, 0.1224], ["C", "2i", 0.3221, 0.8151, 0.0288], ["C", "2i", 0.3751, 0.3857, 0.9147], ["O", "2i", 0.4217, 0.6628, 0.0895], ["N", "2i", 0.2267, 0.1629, 0.3483], ["N", "2i", 0.2409, 0.3956, 0.399], ["H", "2i", 0.1171, 0.8001, 0.1677], ["H", "2i", 0.1577, 0.9768, 0.077], ["H", "2i", 0.2645, 0.0918, 0.8057], ["H", "2i", 0.2203, 0.0697, 0.2301], ["H", "2i", 0.253, 0.3524, 0.7328], ["H", "2i", 0.1999, 0.8226, 0.9622], ["H", "2i", 0.2528, 0.6081, 0.348], ["H", "2i", 0.2811, 0.878, 0.7609], ["H", "2i", 0.2597, 0.5905, 0.5601], ["H", "2i", 0.2524, 0.8185, 0.3921], ["H", "2i", 0.2792, 0.7767, 0.6124], ["H", "2i", 0.3562, 0.8485, 0.1908], ["H", "2i", 0.4365, 0.8766, 0.9816], ["S", "2i", 0.2139, 0.2705, 0.9782], ["S", "2i", 0.3009, 0.5686, 0.8485]], "relaxed_in": "r²SCAN+rVV10", "starting_structure": "a measured one from the Crystallography Open Database"}, "ground_state": {"method": "r²SCAN+rVV10", "program": "dft", "energy_above_hull_meV_per_atom": 190, "magnetic_order": "none"}, "notes_on_the_results": {"notes": ["Without the coupling, neither edge is a threefold level that lies clear of the other bands, so no split-off energy is given."]}, "run_times": {"this_property": ["r²SCAN single point, 2 runs (68 atoms): 13 s (18 k-points) and 28 s (72 k-points) on 16 vCPUs (AMD EPYC).", "r²SCAN single point with band energies, 3 runs (68 atoms, 18 k-points): from 17 s (bands at 15 k-points) to 35 s (bands at 69 k-points) on 16 vCPUs (AMD EPYC), summing to 83 s.", "r²SCAN+SOC single point with band energies (68 atoms, 18 k-points, with a search for the band edges over many further k-points): 47 s on 16 vCPUs (AMD EPYC).", "Together these used 46 vCPU-minutes."]}}